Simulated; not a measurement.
{"formula": "MgMnZrS4", "space_group": "Imma", "property": "electric field gradients and quadrupole couplings", "method": {"name": "r²SCAN", "program": "dft", "known_error": "In our tests on 74 crystals, none a known magnet or with a U, 83 quadrupole couplings lay typically 10% from the measured ones, but small ones can be far off, and in four salts with nearly degenerate d orbitals Fe's Mössbauer splittings were mostly 1.6 to 3 times too large."}, "notes": ["The gradients are for atoms at rest. Vzz is the tensor's principal value of largest size. A coupling is the size of eQVzz/h, for the isotope's tabulated quadrupole moment Q (Stone, IAEA, INDC(NDS)-0833, 2021). A site's number counts its element's sites in the structure's order.", "The gradients are those of the magnetic state, whose order, uneven filling of the orbitals or slight distortion can give a site a gradient or an asymmetry that the structure's symmetry forbids. Where it makes a site's atoms differ, the largest is given. An NQR line leaves out the hyperfine field of that order, which would split it.", "The remaining notes are on the crystal's structure and ground state.", "r²SCAN can choose the wrong magnetic order, or give one to a crystal that really has none."], "caution": "Some of these results are doubtful; see the notes after them.", "values": {"sites": {"Mg": {"Vzz_1e21_V_per_m2": -0.67, "asymmetry": 0.85, "isotope": "25Mg", "quadrupole_coupling_size_MHz": 3.22, "highest_NQR_line_MHz": 0.873}, "Mn": {"Vzz_1e21_V_per_m2": 2.89, "asymmetry": 0.13, "Vzz_axis": "towards a neighbouring S", "isotope": "55Mn", "quadrupole_coupling_size_MHz": 23.0, "highest_NQR_line_MHz": 6.89}, "Zr": {"Vzz_1e21_V_per_m2": -3.78, "asymmetry": 0.23, "isotope": "91Zr", "quadrupole_coupling_size_MHz": 16.1, "highest_NQR_line_MHz": 4.77}, "S1": {"Vzz_1e21_V_per_m2": 1.38, "asymmetry": 0.99, "isotope": "33S", "quadrupole_coupling_size_MHz": 2.31, "highest_NQR_line_MHz": 1.33}, "S2": {"Vzz_1e21_V_per_m2": 1.46, "asymmetry": 0.48, "isotope": "33S", "quadrupole_coupling_size_MHz": 2.45, "highest_NQR_line_MHz": 1.27}}}, "structure": {"cell": {"a": 7.448, "b": 7.539, "c": 10.75}, "sites": [["Mg", "4e", 0, 0.25, 0.6403], ["Mn", "4c", 0.25, 0.25, 0.25], ["Zr", "4a", 0, 0, 0], ["S", "8h", 0, 0.0202, 0.2374], ["S", "8i", 0.2377, 0.25, 0.0019]], "relaxed_in": "r²SCAN", "starting_structure": "a calculated one from the Alexandria database"}, "ground_state": {"method": "r²SCAN", "program": "dft", "energy_above_hull_meV_per_atom": 45, "magnetic_order": "antiferromagnetic"}, "notes_on_the_results": {"notes": ["Among the atoms of Mn, Vzz lies along 2 different directions.", "By Löwdin's projections, Mn's d orbitals hold 5.33 electrons, and dxy + dx²−y² − (dxz + dyz)/2 − dz² is +0.02, with z along the axis of Vzz. These counts move charge from anions to cations, so they compare only between sites with like neighbours, and to about 0.03 electron. A positive imbalance makes Vzz more positive, but uneven p orbitals, which aren't counted, often outweigh it.", "Where the asymmetry is near 1, Vzz's sign and axis say little.", "The remaining notes are on the crystal's structure and ground state.", "Calculated moments can open a gap as narrow as this crystal's in one that is really a metal, as r²SCAN's do in TaSe₂, though a real gap may also be wider."]}, "run_times": {"this_property": ["r²SCAN single point with electric field gradients (28 atoms, 150 k-points, spin-polarised): 33 s on 16 vCPUs (AMD EPYC).", "r²SCAN single point (28 atoms, 150 k-points, spin-polarised): 53 s on 16 vCPUs (AMD EPYC).", "Together these used 23 vCPU-minutes."]}}